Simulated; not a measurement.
{"formula": "Ag4SeS", "space_group": "P4mm", "property": "large polarons", "method": {"name": "r²SCAN, by Fröhlich's model and Feynman's solution of it, from the band masses, the Born charges and the vibrations at Γ", "program": "dft", "known_error": "In our tests on six simple semiconductors and halides, the electrons' coupling lay within 20% of the value that follows from measurements in five (listed by Devreese, arXiv:cond-mat/0004497) and was half of it in CuCl (whose measured phonon we took from memory), and holes, edges of d or f bands and compounds of Pb, Bi or Po weren't tested."}, "notes": ["Spin–orbit coupling is left out. Where an edge is made of the levels of Se, other than s levels, it can change that carrier's mass severalfold, and the other values change with the mass.", "Masses are in electron masses, at the polar phonons' energy from each band edge, and α is the Fröhlich coupling. The model leaves out short-range forces, which can trap a carrier whatever its α.", "The remaining notes are on the crystal's structure and ground state.", "r²SCAN puts Cu's and Ag's filled d levels too high, so such a compound's gap is typically 0.6 to 1.1 eV too narrow, and can close."], "caution": "Some of these results are doubtful; see the notes after them.", "values": {"electron_frohlich_coupling": null, "electron_polaron_binding_meV": null, "electron_polaron_mass_m_e": null, "hole_frohlich_coupling": null, "hole_polaron_binding_meV": null, "hole_polaron_mass_m_e": null, "mean_longitudinal_polar_phonon_meV": null}, "structure": {"cell": {"a": 5.831, "c": 4.154}, "sites": [["Ag", "4d", 0.2517, 0.2517, 0], ["Se", "1a", 0, 0, 0.3566], ["S", "1b", 0.5, 0.5, 0.678]], "relaxed_in": "r²SCAN", "starting_structure": "a calculated one from the Open Quantum Materials Database"}, "ground_state": {"method": "r²SCAN", "program": "dft", "energy_above_hull_meV_per_atom": 16, "magnetic_order": "none"}, "notes_on_the_results": {"notes": ["A polar vibration is so soft that the coupling depends on small errors in the forces. The lowest polar one lies at 25 cm⁻¹, and its kinetic energy is 90% Ag. Adding (2.5 meV)² to the square of each vibration's energy changes the coupling by more than our limit of 8%.", "ε∞ is 7.71 and ε₀ is 12.3, and 1/ε∞ − 1/ε₀, as a mean over directions, is 0.0461. The longitudinal polar modes that screen most lie between 4 and 35 meV. One mean stands for them only roughly. Of all this, only ε∞ counts as a value.", "Electrons, at Γ: the conductivity mass is 0.21, and α uses ⟨√m⟩² = 0.24. Summed over the polar modes, α is 1.03, and with a mean phonon of 7 meV the length √(ħ/2mω) is 46.6 Å. The polaron is bound by 7.7 meV, and its mass is 0.26. With the band's anisotropy, the coupling is taken to add to the polaron's mass as α = 1.29 would in a round band. By direction and band, the masses run from about 0.15 to 0.89 or more, so one mass stands for them only roughly. None of these numbers for the electrons counts as a value, since they rest on that soft vibration.", "Holes, at Z: the conductivity mass is 0.51, and α uses ⟨√m⟩² = 0.48, over 2 bands. Summed over the polar modes, α is 1.55, and with a mean phonon of 7 meV the length √(ħ/2mω) is 33.5 Å. The polaron is bound by 11.2 meV, and its mass is 0.68. The bands' mixing, which is left out, would make the polaron heavier. By direction and band, the masses run from about 0.20 to 1.1 or more, so one mass stands for them only roughly. None of these numbers for the holes counts as a value, since they rest on that soft vibration.", "The lowest vibration at Γ, at 15 cm⁻¹, is too near zero to tell whether the crystal would distort.", "With so narrow a calculated gap, ε∞ and a light band's mass can be far off, and the polarons' values with them.", "The remaining notes are on the crystal's structure and ground state.", "The crystal's relaxation began in space group P1 with 6 atoms in the primitive cell, and ended within 0.03 Å of the higher symmetry of space group P4mm."]}, "run_times": {"this_property": ["r²SCAN DFPT Γ-point phonons, permittivity and Born charges with their ground state (6 atoms, 112 k-points, 10×10×10 k-mesh for the density and further k-points of its own for the field's response): 4.0 min on 16 vCPUs (Intel Xeon).", "r²SCAN DFPT Γ-point phonons with their ground state (6 atoms, 432 k-points): 4.3 min on 16 vCPUs (AMD EPYC).", "r²SCAN single point with band energies, 2 runs (6 atoms, 160 k-points, bands at 189 k-points): 7 to 19 s each on 16 vCPUs.", "Together these used 2.3 vCPU-hours."]}}